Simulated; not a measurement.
{"formula": "Ca2MnPd4As3", "space_group": "P-4m2", "property": "orbital make-up of the electronic states", "method": {"name": "r²SCAN, with Löwdin's projections of the states", "program": "our DFT code", "known_error": "In our tests on 61 crystals, our DFT code and VASP agreed within 0.05 eV on a centre and 1 point on a share nine times in ten, but another choice of orbitals often changes a share by 10 to 60% of itself, and typically moves a centre by 0.1 eV, or by 0.3 for an early metal's d and 0.7 for a metal's p."}, "notes": ["Our DFT code projects the states on free atoms' orbitals, made orthogonal by Löwdin's method, and our own script averages over energy, so counts and shares are approximate.", "A shell's centre is the mean energy of the middle 80% of its filled states, over all its element's atoms, and its marks are the means around their 10% and 90% points. Its count includes its share of the bonds, so a formally empty shell has one too.", "Energies are from the Fermi level, and states are counted down to −12 eV, or −17 for As 4s and As 4p. A shell may have gaps between its marks, so its centre is a mean and needn't be a level. Weight in a distant band can pull a mark far out, and the centre too.", "Densities of states are of both spins, and are converged to about 5%, except beside narrow peaks and in dips. Those at the Fermi level are averaged over about 0.1 eV, so beside a steep edge they take in its tail.", "The rest of the states lies in shells that aren't named, such as most elements' outer s, or in no orbital, as between the atoms. Most metals' empty p shells aren't projected on, so their neighbours' counts and shares take in part of that weight.", "The empty d shell of Ca is projected on for the shares, and not for the counts.", "The d shell of Ca is wide enough to take in part of the neighbours' states, so its weight at the Fermi level can be too high.", "The remaining notes are on the crystal's structure and ground state.", "r²SCAN can give a metal moments that are too large, or that the real one lacks, and can choose the wrong order."], "values": {"filled_shells": {"Mn 3d": {"electrons_per_atom": 5.4, "centre_eV": -3.54, "lower_mark_eV": -4.9, "upper_mark_eV": -1.8}, "Pd 4d": {"electrons_per_atom": 9.3, "centre_eV": -3.49, "lower_mark_eV": -5.2, "upper_mark_eV": -1.7}, "As 4s": {"electrons_per_atom": 1.7, "centre_eV": -11.63, "lower_mark_eV": -12.2, "upper_mark_eV": -5.8}, "As 4p": {"electrons_per_atom": 4.0, "centre_eV": -3.76, "lower_mark_eV": -5.8, "upper_mark_eV": -0.6}}, "states_at_the_fermi_level_per_eV_per_atom": 0.5, "mean_states_per_eV_per_atom_in_ranges_from_the_fermi_level": {"−1.5 to 0 eV": 0.51, "−0.3 to 0 eV": 0.52, "0 to 0.3 eV": 0.5, "0 to 1.5 eV": 0.39}, "shares_at_the_fermi_level_percent": {"As 4p": 34, "Pd 4d": 32, "Ca 3d": 13, "Mn 3d": 5, "As 4s": 2, "the rest": 14}, "states_at_the_fermi_level_per_eV_per_atom_of_its_element": {"Ca 3d": 0.32, "Mn 3d": 0.24, "Pd 4d": 0.4, "As 4s": 0.04, "As 4p": 0.57}}, "structure": {"cell": {"a": 4.16, "c": 10.873}, "sites": [["Ca", "2g", 0, 0.5, 0.2627], ["Mn", "1a", 0, 0, 0], ["Pd", "1c", 0.5, 0.5, 0.5], ["Pd", "1d", 0, 0, 0.5], ["Pd", "2g", 0, 0.5, 0.8581], ["As", "1b", 0.5, 0.5, 0], ["As", "2g", 0, 0.5, 0.6354]], "relaxed_in": "r²SCAN", "starting_structure": "a calculated one from the Alexandria database"}, "ground_state": {"method": "r²SCAN", "program": "our DFT code", "energy_above_hull_meV_per_atom": 79, "magnetic_order": "antiferromagnetic"}, "notes_on_the_results": {"notes": ["Within 1.5 eV of the Fermi level the density of states, per eV and atom and averaged over about 0.1 eV, is highest (0.62) at −0.40 eV. Within 1.5 eV of the Fermi level it is lowest (0.32) at +0.70 eV."]}, "run_times": {"this_property": ["Our DFT code, r²SCAN single point with density of states, 2 runs (20 atoms, 144 k-points, 726-point k-mesh for the density of states, spin-polarised): 4.1 to 4.9 min each on 16 vCPUs (Intel Xeon).", "Of these, the runs added for the analysis of the shells (methods run: r²SCAN) used 78 vCPU-minutes.", "Of these, the runs added for the analysis of the Fermi level (methods run: r²SCAN) used 66 vCPU-minutes.", "A calculation may also rest on runs that weren't added for it."]}}